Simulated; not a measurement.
{"what": "Modifying a surface, as before an etch: added F, on bare Ag(111)", "coverage": "12 F atoms in the cell, which is 13.9 per nm², or 1 for each (1×1) cell of the unreconstructed face", "series": "The coverage changes, through 1, 3, 4, 6, 9, 12, 18 and 24 in the cell.", "method": "Plane-wave PAW DFT in our DFT code, with a smooth cutoff centred on 570 eV, a shifted 4×4 mesh, a dipole correction, and Gaussian smearing of 0.2 eV, extrapolated to zero. Slabs and gases were relaxed in r²SCAN+rVV10. RPBE and rev-vdW-DF2 are single points on the r²SCAN+rVV10 structures and lattice, and of those only rev-vdW-DF2 has dispersion. The cell keeps the untreated lattice, so a modified layer can be strained. Energies have no zero-point, thermal or spin–orbit terms, and none is a barrier. Each slab's energy had a search for lower electronic states, spin-polarised ones included. Each gas is the lowest of a few shapes, in each functional's own lowest spin, which needn't be the measured ground state.", "starting_surface": "Ag₆₀, over 86.3 Å². The slab was cut from the bulk crystal, with 5 atomic layers. The lowest 2 are held at the bulk's places.", "search": "Basin hopping with short anneals, on the learned potentials PET-MAD-XS and PET-MAD-S (1.6), which have no spin, tried 26,855 structures, with the added atoms on the surface, in its bonds and beneath it. From the lowest, 400 more were tried on another learned potential. The lowest structures on like materials, at a lower coverage (repeated at other sites) and with other added elements were also tried here, first on a learned potential. The surface's own atoms could move, but none was added or lost. A structure didn't count if a molecule had come off, if two like added atoms had bonded, if one lay among the held atoms, or if it stood over 6 Å above the starting top. DFT calculated 21 of them and relaxed 10, with PET-MAD-S choosing the optimiser's steps. DFT ranked them without spin, apart from the few that had a search for lower states. The lowest in this cell needn't be the real surface's form, nor one that it can reach.", "known_errors": "This kind's check against measurements passed for structures, and missed for energies and levels. In r²SCAN+rVV10, 25 bond lengths of adatoms on metals, Si and Ge were off by a mean 1.3% (0.03 Å), and the commonest site was right in all 30 layers, though for I on Ni(100) the lowest structure was a rebuilt one, and not the measured overlayer. It overbound H, O, Cl and I on metals by a mean 12% of the bond to the free atom (0.41 eV in 14 cases, against a mark of 8%), and by 28% in the four with a halogen. On those 14, rev-vdW-DF2 erred by 12% and RPBE by 5%. They take the lowest calculated coverage, which can be below the measured one. In r²SCAN+rVV10, eight changes of a work function, ionisation energy or electron affinity were off by a mean 38% (0.51 eV, against a mark of 25%), and 11 of 12 measured signs were right. The largest error was 87% (2.6 eV), for O on diamond, where the search found a rebuilt layer that the real surface needn't have. Against nine measured enthalpies of reactions among main-group gases, the bare electronic energies were off by a mean 2% (0.16 eV) in r²SCAN+rVV10, 8% in RPBE, 5% in rev-vdW-DF2 and 2% in HSE06. Against four of tungsten's fluorides, which also lack spin–orbit coupling, r²SCAN+rVV10 overbound by a mean 7% (0.9 eV). Removal energies haven't been checked against measurements, and aren't etch rates. They can jump by several eV between coverages, with how well the hole heals. Of about 1,600 whose remaining atoms another calculation also reached, a fifth were over 10% lower with the rest in its lowest known form. RPBE's removal energies can be far below the others'. In one test each on Si, TiN and HfO₂, relaxing the slabs in RPBE at its own volume raised them by 1, 5 and 19% (up to 0.65 eV), which closed under a fifth of that difference. A second search, twice as hard and from another seed, ended over 0.05 eV a cell above or below the first in 3 of 78 plain overlayers, and in 33 of 76 rebuilt layers. Those 33 differed by a median 3% of the mean reaction energy (0.04 eV), and four by over 10%. On the same structures and one k-point, VASP differed from our DFT code by a mean 0.7% in both 173 reaction energies (0.01 eV) and 100 removal energies (0.03 eV). Lower structures can still have been missed. A rebuilt layer's shift of levels depends on the structure that its search ended in, which all the methods share. In 76 such layers a second search moved it by a mean 22% (0.24 eV) in r²SCAN+rVV10, and by up to 2 eV, with a change of sign. It moved 78 plain overlayers' shifts by a mean 4%, and seven of those by 0.05 to 0.5 eV. ", "lowest_structure_in_r²SCAN+rVV10": "Back bonds broken in the cell: 29. Added atoms that lie beneath a neighbour: 4. Atoms other than H, N, O, S and halogens that lie over 1.2 Å from the starting places that they best match: 6 Ag (up to 4.1 Å; 5 lifted by over 1.5 Å, and at most 2.3). New bonds among the surface's own atoms: 3 Ag–Ag.", "reaction_energies_eV (negative is downhill)": [{"reaction": "1/2 F₂(g) → F(surface)", "mean_from_the_starting_surface": {"r²SCAN+rVV10": -2.55, "RPBE": -1.96, "rev-vdW-DF2": -2.21}, "methods_on_its_sign": "they agree", "mean_from_9_to_12_in_the_cell": {"r²SCAN+rVV10": -2.34, "RPBE": -1.89, "rev-vdW-DF2": -2.03}}, {"reaction": "F(g) → F(surface)", "mean_from_the_starting_surface": {"r²SCAN+rVV10": -3.41, "RPBE": -2.94, "rev-vdW-DF2": -3.39}, "methods_on_its_sign": "they agree"}, {"reaction": "HF(g) → F(surface) + 1/2 H₂(g)", "mean_from_the_starting_surface": {"r²SCAN+rVV10": 0.26, "RPBE": 0.74, "rev-vdW-DF2": 0.5}, "methods_on_its_sign": "they agree"}], "taking_off_an_atom": {"about": "The energy to take one atom of the surface into the gas, alone or with ligands from within 5 Å. PET-MAD-S ranked up to 12 unlike atoms that have enough within that reach, mostly with only their own and the nearest others, and DFT relaxed what the easiest of those left behind. That had no further search, so each value is an upper bound on its reaction's energy in this cell. A lone atom was taken from a modified site. Bonds and moves are net changes, since a like atom can drop into the hole. Only these products were tried.", "from_this_surface": [{"leaves_as": "Ag(g)", "its_unpaired_electrons_in_r²SCAN+rVV10": 1, "energy_eV": {"r²SCAN+rVV10": 3.39, "RPBE": 2.05, "rev-vdW-DF2": 2.98}, "methods_on_the_sign": "they agree", "bonds_cut": {"Ag–Ag": 8, "Ag–F": 3}, "net_bonds_gained_by_the_rest": {"Ag–F": 4}, "atoms_tried": 12, "largest_move_of_the_rest_Å": 1.61}], "from_the_starting_surface": [{"leaves_as": "Ag(g)", "its_unpaired_electrons_in_r²SCAN+rVV10": 1, "energy_eV": {"r²SCAN+rVV10": 3.88, "RPBE": 2.57, "rev-vdW-DF2": 3.41}, "methods_on_the_sign": "they agree", "bonds_cut": {"Ag–Ag": 9}, "atoms_tried": 1, "largest_move_of_the_rest_Å": 0.06}]}, "the_modified_layer": {"about": "All in r²SCAN+rVV10, as means over each group. For the surface's own atoms, two numbers are the values before and after the modification. Bonds are judged by distance. A back bond joins two of the starting surface's atoms, other than H and terminal groups, and counts as broken once it's 25% longer or another atom has gone into it. ICOHP (more negative for a stronger covalent bond, and not a bond energy) and the bond order ICOBI come from our DFT code's own, still provisional projection, and compare only between bonds of the same elements. Bader's charges are left out where their basins are in doubt. Löwdin's depend on the projection, and show only trends.", "added_atoms": [{"atoms": "4 F, bonded to 4 Ag", "height_over_those_Å": 0.65, "Bader_charge_e": -0.73, "Löwdin_charge_e": -0.68, "F–Ag": {"length_Å": 2.386, "range_Å": [2.21, 2.56], "ICOHP_eV": -0.68, "ICOBI": 0.1}}, {"atoms": "4 F, bonded to 3 Ag", "height_over_those_Å": 0.78, "Bader_charge_e": -0.71, "Löwdin_charge_e": -0.67, "F–Ag": {"length_Å": 2.288, "range_Å": [2.14, 2.51], "ICOHP_eV": -0.94, "ICOBI": 0.13}}, {"atoms": "3 F, bonded to 5 Ag, with at least one of those over 0.6 Å above it", "height_over_those_Å": 0.23, "Bader_charge_e": -0.73, "Löwdin_charge_e": -0.69, "F–Ag": {"length_Å": 2.465, "range_Å": [2.28, 2.6], "ICOHP_eV": -0.47, "ICOBI": 0.06}}, {"atoms": "1 F, bonded to 4 Ag, with at least one of those over 0.6 Å above it", "height_over_those_Å": -0.11, "Bader_charge_e": -0.75, "Löwdin_charge_e": -0.69, "F–Ag": {"length_Å": 2.422, "range_Å": [2.24, 2.55], "ICOHP_eV": -0.53, "ICOBI": 0.06}}], "lowest_and_highest_added_atom_over_the_starting_top_Å": [-2.69, 2.18], "mean_distance_to_the_nearest_like_added_atom_Å": {"F": 2.91}, "the_surface's_atoms": [{"atoms": "7 Ag, bonded to 1 F of the added atoms", "rise_Å": 0.0, "Bader_charge_e": [0.01, 0.22], "change_of_Löwdin_charge_e": 0.17, "back_bonds_an_atom": {"before": 11.1, "kept": 10.1, "broken": 1.0, "new": {"Ag": 0.1}}, "kept_back_bonds": {"to": "Ag", "length_Å": [2.88, 2.913], "ICOHP_eV": [-0.61, -0.56], "ICOBI": [0.087, 0.087]}}, {"atoms": "4 Ag, bonded to 2 F of the added atoms", "rise_Å": 0.4, "Bader_charge_e": [0.0, 0.36], "change_of_Löwdin_charge_e": 0.31, "back_bonds_an_atom": {"before": 10.5, "kept": 8.2, "broken": 2.2, "new": {"Ag": 0.2}}, "kept_back_bonds": {"to": "Ag", "length_Å": [2.881, 2.913], "ICOHP_eV": [-0.61, -0.57], "ICOBI": [0.091, 0.096]}}, {"atoms": "4 Ag, bonded to 3 F of the added atoms", "rise_Å": -0.04, "Bader_charge_e": [-0.01, 0.4], "change_of_Löwdin_charge_e": 0.36, "back_bonds_an_atom": {"before": 9.8, "kept": 8.2, "broken": 1.5, "new": {"Ag": 0.2}}, "kept_back_bonds": {"to": "Ag", "length_Å": [2.881, 2.933], "ICOHP_eV": [-0.61, -0.55], "ICOBI": [0.094, 0.091]}}, {"atoms": "4 lifted Ag, bonded to 3 F of the added atoms", "rise_Å": 1.79, "Bader_charge_e": [-0.01, 0.56], "change_of_Löwdin_charge_e": 0.49, "back_bonds_an_atom": {"before": 9.8, "kept": 4.8, "broken": 5.0, "new": {"Ag": 0.5}}, "kept_back_bonds": {"to": "Ag", "length_Å": [2.881, 2.963], "ICOHP_eV": [-0.62, -0.53], "ICOBI": [0.096, 0.103]}}, {"atoms": "1 Ag, bonded to 4 F of the added atoms", "rise_Å": 0.22, "Bader_charge_e": [-0.02, 0.7], "change_of_Löwdin_charge_e": 0.61, "back_bonds_an_atom": {"before": 9.0, "kept": 4.0, "broken": 5.0}, "kept_back_bonds": {"to": "Ag", "length_Å": [2.88, 2.935], "ICOHP_eV": [-0.6, -0.42], "ICOBI": [0.094, 0.068]}}, {"atoms": "1 lifted Ag, bonded to 4 F of the added atoms", "rise_Å": 2.34, "Bader_charge_e": [-0.02, 0.74], "change_of_Löwdin_charge_e": 0.65, "back_bonds_an_atom": {"before": 9.0, "kept": 2.0, "broken": 7.0, "new": {"Ag": 1.0}}, "kept_back_bonds": {"to": "Ag", "length_Å": [2.883, 2.923], "ICOHP_eV": [-0.66, -0.32], "ICOBI": [0.108, 0.05]}}], "broken_back_bonds_in_the_cell": 29}, "levels_eV": {"work_function_before_and_after": {"r²SCAN+rVV10": [4.5, 5.57], "RPBE": [4.26, 5.33], "rev-vdW-DF2": [4.74, 5.79]}, "its_change": {"r²SCAN+rVV10": 1.07, "RPBE": 1.06, "rev-vdW-DF2": 1.05}}, "other_structures": {"others_that_r²SCAN+rVV10_relaxed_to_within_0.01_to_0.2_eV_a_cell": 6, "some_with_other_sites_or_bonds (which needn't be the next lowest)": [{"r²SCAN+rVV10_energy_above_this_one_eV_a_cell": 0.0, "added_atoms": "6 F bonded to 4 Ag; 3 F bonded to 3 Ag; 2 F bonded to 5 Ag, with at least one of those over 0.6 Å above it; 1 F bonded to 4 Ag, with at least one of those over 0.6 Å above it. Broken bonds of the surface's own: 24. New ones: 2."}, {"r²SCAN+rVV10_energy_above_this_one_eV_a_cell": 0.51, "added_atoms": "4 F bonded to 4 Ag, with at least one of those over 0.6 Å above it; 3 F bonded to 5 Ag, with at least one of those over 0.6 Å above it; 2 F bonded to 4 Ag; 1 F bonded to 3 Ag; 1 F bonded to 3 Ag, with at least one of those over 0.6 Å above it; 1 F bonded to 6 Ag, with at least one of those over 0.6 Å above it. Broken bonds of the surface's own: 35. New ones: 7."}]}, "structure": {"about": "Relaxed in r²SCAN+rVV10, in Cartesian Å, and without its 24 deepest atoms.", "cell": [[9.985, 0.0, 0.0], [-4.993, 8.648, 0.0], [0.0, 0.0, 29.0]], "added": ["F 1.91 3.32 13.58", "F 2.89 6.60 13.50", "F 8.41 2.28 13.49", "F -1.80 5.41 13.44", "F -4.45 8.13 13.30", "F 5.83 1.02 13.14", "F -1.10 8.41 11.47", "F 1.78 5.31 11.08", "F -0.72 3.98 10.84", "F -2.88 6.32 10.80", "F 6.88 2.49 10.78", "F 6.32 4.42 8.70"], "others": ["Ag 8.13 0.09 13.74", "Ag -0.05 4.17 13.56", "Ag 6.35 3.31 13.06", "Ag 6.04 5.97 13.05", "Ag 3.65 4.55 12.82", "Ag 4.23 2.04 11.70", "Ag -0.35 6.25 11.61", "Ag 3.98 7.12 11.42", "Ag 1.55 0.14 11.41", "Ag 9.06 1.46 11.39", "Ag 1.51 8.51 11.35", "Ag 1.59 2.91 11.34", "Ag 5.32 4.50 10.70", "Ag 3.35 2.88 9.11", "Ag 3.29 8.61 9.09", "Ag 3.31 0.03 9.08", "Ag 3.31 5.73 9.08", "Ag 5.74 7.22 9.07", "Ag 0.81 1.43 9.05", "Ag 0.82 7.19 9.03", "Ag 5.77 1.42 9.03", "Ag -1.60 5.79 8.99", "Ag 0.84 4.32 8.98", "Ag 8.32 2.86 8.95", "Ag 4.98 5.76 6.72", "Ag -2.51 7.23 6.72", "Ag 4.99 2.89 6.72", "Ag 2.51 1.45 6.72", "Ag 4.99 0.01 6.72", "Ag 2.51 4.32 6.71", "Ag 5.00 8.64 6.71", "Ag 2.51 7.19 6.70", "Ag 7.49 1.42 6.69", "Ag 0.00 2.87 6.69", "Ag -0.01 5.77 6.69", "Ag -2.47 4.33 6.62"]}, "run_times": ["r²SCAN+rVV10 relaxation of the starting surface in our DFT code, with other functionals' single points (60 atoms): 1,035 s on 16 vCPUs (AMD EPYC).", "r²SCAN+rVV10 relaxations of a gas in our DFT code, with other functionals' single points, 5 runs (1 to 2 atoms): 29 to 1,851 s each on 8 vCPUs (AMD EPYC).", "relaxations with the treatment undone, on the learned potential PET-MAD-S (1.6): 17 s on 32 vCPUs (AMD EPYC 9755).", "r²SCAN+rVV10 relaxations of the surfaces that products leave behind, in our DFT code, with other functionals' single points, 2 runs (59 to 71 atoms): 580 to 3,377 s each on 32 vCPUs (AMD EPYC).", "basin hopping on the learned potentials PET-MAD-XS and PET-MAD-S (1.6), 2 runs (72 atoms): 1,573 to 1,606 s each on 16 vCPUs (Intel Xeon).", "random changes to structures, with no calculation, 2 runs: 6 to 7 s each on 4 vCPUs (AMD EPYC).", "relaxations with a learned potential, and not DFT, 6 runs (72 atoms): 1 to 32 s each on one shared H100.", "r²SCAN+rVV10 relaxations of a coverage's candidates in our DFT code, with other functionals' single points, 2 runs (72 atoms): 2,159 to 3,397 s each on 32 vCPUs (AMD EPYC, AMD EPYC 9755)."]}